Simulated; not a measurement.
{"conductor": "Rh (fcc)", "boundary": "Σ3 (111)[1-10] symmetric tilt boundary (the coherent twin)", "disorientation_deg": 60.0, "guest": "Ta", "series": ["The resistance that guests add to the Σ3 (111)[1-10] symmetric tilt boundary of Rh (fcc)", "The resistance that Ta adds to conductors' grain boundaries"], "method": "Landauer transmission at zero bias between two semi-infinite perfect crystals, from plane-wave PAW DFT in our DFT code, in r²SCAN, PBEsol and LAK (the meta-GGA of Lebeda, Aschebrock and Kümmel), all on one structure. The junction's potential comes from a slab of 69 atoms, with about 15 Å or more of each crystal, k-points that span 38 Å or more, a Gaussian smearing of 0.1 eV and no search for lower electronic states. Each crystal's potential comes from a bulk run of its own. The plane waves fade out smoothly around 450 eV in r²SCAN, 360 eV in PBEsol and 570 eV in LAK. The conductance per area, G, is averaged over the electrons' energies at 300 K, with the atoms at rest, and is summed over 866 inequivalent k-points in r²SCAN, which the program refined. With G₁ and G₂ the perfect crystals' ballistic conductances, the specific resistance is 1/G − (1/G₁ + 1/G₂)/2, a formula that takes the arriving electrons' directions to be randomised. 1 fΩ m² is 10⁻¹⁵ Ω m². Those sizes and methods are of the cell with 5.33 guests per nm². The clean boundary has the same cutoffs, in its own repeat.", "structure_found_by": "The clean boundary is flat, ordered and at 0 K. 3,485 trials on interatomic potentials, ranked by the learned potential PET-MAD, proposed its forms. r²SCAN relaxed the best in a periodic bicrystal, whose boundaries are about 13 Å apart, and this is the lowest that ended soundly, or the simplest that ties with it. It was then set between two perfect crystals at r²SCAN's lattice, which were held at the offset of that bicrystal's grains, and r²SCAN relaxed the 20 Å between them again, in a slab with about 7 Å or more of each. At 1.33 guests per nm², a learned potential proposed the guest's sites, r²SCAN relaxed 2 of them, and the lowest sound one was taken. Each denser cell starts from that site in a smaller repeat, with no new search, so it needn't be the lowest form at its coverage, and whether it would form wasn't calculated. Every cell was relaxed as a bicrystal with guests at one of its two boundaries, whose grains could part and slide, and then between perfect crystals as the clean one was. The guests are an ordered array, and not a random one. The dilute guest had no moment over 0.1 μB, so no cell has spin.", "tests": "On 15 ordered grain boundaries in 11 conductors, 25 Å of each crystal in the slab changed the resistance by at most 0.5%. Relaxing a region about 10 Å thicker around each of those boundaries changed its resistance by at most 2%. As a second code, SIESTA with TBtrans repeated 200 of our smaller ordered boundaries in PBEsol, on the same structures and by the same formula. Of those, 95 had a guest, and 183 were drawn at random. It gave no result on 2 more. Our DFT code's whole resistance differed from SIESTA's by a median 1.3%, and by at most 20%. In seven null tests, in which the guest was the host's own atom in a shaken supercell, the resistance came within 1.5% of the clean boundary's, and our margin for a real change is twice that. Without the refined run, what the guests add in the main method moved by a median 0.2% of the clean boundary's resistance, and by at most 3%, in 51 cells of 19 cases. A null test at copper's coherent twin was then 3.6% off, so without that run the margin is 7% at a boundary that reflects under a tenth.", "lab_check": "We found no usable measurement of what a known amount of an impurity adds to a boundary's resistance. On elemental metals' clean boundaries this method missed its lab check, as in earlier studies, since real polycrystals resisted up to several times as much.", "the_dilute_site": {"about": "In r²SCAN, PBEsol and RPBE, on r²SCAN's structures, scaled to each method's lattice, at a fixed length and at 0 K. A negative energy favours the boundary over the guest's lowest site in the bulk. In 20 tests, twice the area moved such an energy by about 0.04 eV on average (3 to 6% of the mean size), and by 0.2 eV at most. The lab check above isn't of these energies.", "sort": "in place of Rh", "distance_from_the_boundary's_plane_A": 2.16, "segregation_energy_eV": {"r²SCAN": -0.08, "PBEsol": -0.08, "RPBE": -0.07}}, "by_coverage": [{"guests_per_nm2": 1.33, "guests'_spacing_along_their_rows_and_between_those_A": [9.3, 8.1], "doubts": ["Some of these results are doubtful; see the notes after them."], "results": {"r²SCAN": {"specific_resistance_fOhm_m2": 0.142, "conductance_per_fOhm_m2": 1.684, "perfect_crystal's_ballistic_conductance_per_fOhm_m2": 2.21, "percent_of_channels_reflected": 23.9, "program's_estimate_of_the_k_sum's_error_in_the_conductance_percent": 0.6}, "PBEsol": {"specific_resistance_fOhm_m2": 0.144, "conductance_per_fOhm_m2": 1.672, "perfect_crystal's_ballistic_conductance_per_fOhm_m2": 2.2, "percent_of_channels_reflected": 24.1, "program's_estimate_of_the_k_sum's_error_in_the_conductance_percent": 0.6}, "LAK": {"specific_resistance_fOhm_m2": 0.137, "conductance_per_fOhm_m2": 1.714, "perfect_crystal's_ballistic_conductance_per_fOhm_m2": 2.24, "percent_of_channels_reflected": 23.4, "program's_estimate_of_the_k_sum's_error_in_the_conductance_percent": 0.7}}, "clean_boundary's_specific_resistance_fOhm_m2": {"r²SCAN": 0.0737, "PBEsol": 0.0779, "LAK": 0.0672}, "added_resistance_fOhm_m2": {"r²SCAN": 0.0682, "PBEsol": 0.0662, "LAK": 0.0694}, "added_as_percent_of_the_clean": {"r²SCAN": 93, "PBEsol": 85, "LAK": 103}, "agreement": "All 3 methods with a value have it raise the resistance, by 85% to 103%.", "in_r²SCAN": {"guest's_neighbours_within_1.25_times_its_shortest_bonds_A": {"Rh": [2.68, 2.68, 2.68, 2.68, 2.68, 2.68, 2.68, 2.68, 2.68, 2.71, 2.71, 2.71]}, "widening_over_the_clean_boundary_A": 0.02, "grains'_slide_from_the_start_A": 0.0, "largest_change_in_a_distance_under_3.5_A_from_the_start_A": 0.0, "guest's_Bader_charge_e": 1.62}, "notes_on_the_results": {"doubts": ["In r²SCAN and PBEsol and LAK this cell or the clean one lacks the second, refined self-consistent run, so their difference is less sure."]}}, {"guests_per_nm2": 3.2, "guests'_spacing_along_their_rows_and_between_those_A": [4.7, 6.7], "doubts": ["Some of these results are doubtful; see the notes after them."], "results": {"r²SCAN": {"specific_resistance_fOhm_m2": 0.233, "conductance_per_fOhm_m2": 1.46, "perfect_crystal's_ballistic_conductance_per_fOhm_m2": 2.21, "percent_of_channels_reflected": 34.0, "program's_estimate_of_the_k_sum's_error_in_the_conductance_percent": 0.6}, "PBEsol": {"specific_resistance_fOhm_m2": 0.235, "conductance_per_fOhm_m2": 1.45, "perfect_crystal's_ballistic_conductance_per_fOhm_m2": 2.2, "percent_of_channels_reflected": 34.1, "program's_estimate_of_the_k_sum's_error_in_the_conductance_percent": 0.7}, "LAK": {"specific_resistance_fOhm_m2": 0.233, "conductance_per_fOhm_m2": 1.469, "perfect_crystal's_ballistic_conductance_per_fOhm_m2": 2.24, "percent_of_channels_reflected": 34.3, "program's_estimate_of_the_k_sum's_error_in_the_conductance_percent": 0.7}}, "clean_boundary's_specific_resistance_fOhm_m2": {"r²SCAN": 0.0737, "PBEsol": 0.0779, "LAK": 0.0672}, "added_resistance_fOhm_m2": {"r²SCAN": 0.159, "PBEsol": 0.157, "LAK": 0.166}, "added_as_percent_of_the_clean": {"r²SCAN": 216, "PBEsol": 202, "LAK": 247}, "agreement": "All 3 methods with a value have it raise the resistance, by 202% to 247%.", "in_r²SCAN": {"guest's_neighbours_within_1.25_times_its_shortest_bonds_A": {"Rh": [2.68, 2.68, 2.68, 2.68, 2.68, 2.68, 2.69, 2.71, 2.71, 2.71, 2.71, 2.72]}, "widening_over_the_clean_boundary_A": 0.05, "grains'_slide_from_the_start_A": 0.0, "largest_change_in_a_distance_under_3.5_A_from_the_start_A": 0.04, "guest's_Bader_charge_e": 1.61}, "notes_on_the_results": {"doubts": ["In r²SCAN and PBEsol and LAK this cell or the clean one lacks the second, refined self-consistent run, so their difference is less sure."]}}, {"guests_per_nm2": 5.33, "guests'_spacing_along_their_rows_and_between_those_A": [4.7, 4.0], "doubts": ["Some of these results are doubtful; see the notes after them."], "results": {"r²SCAN": {"specific_resistance_fOhm_m2": 0.337, "conductance_per_fOhm_m2": 1.268, "perfect_crystal's_ballistic_conductance_per_fOhm_m2": 2.21, "percent_of_channels_reflected": 42.7, "program's_estimate_of_the_k_sum's_error_in_the_conductance_percent": 0.9}, "PBEsol": {"specific_resistance_fOhm_m2": 0.33, "conductance_per_fOhm_m2": 1.276, "perfect_crystal's_ballistic_conductance_per_fOhm_m2": 2.2, "percent_of_channels_reflected": 42.1, "program's_estimate_of_the_k_sum's_error_in_the_conductance_percent": 0.9}, "LAK": {"specific_resistance_fOhm_m2": 0.353, "conductance_per_fOhm_m2": 1.248, "perfect_crystal's_ballistic_conductance_per_fOhm_m2": 2.23, "percent_of_channels_reflected": 44.1, "program's_estimate_of_the_k_sum's_error_in_the_conductance_percent": 0.9}}, "clean_boundary's_specific_resistance_fOhm_m2": {"r²SCAN": 0.0737, "PBEsol": 0.0779, "LAK": 0.0672}, "added_resistance_fOhm_m2": {"r²SCAN": 0.263, "PBEsol": 0.252, "LAK": 0.286}, "added_as_percent_of_the_clean": {"r²SCAN": 357, "PBEsol": 323, "LAK": 425}, "agreement": "All 3 methods with a value have it raise the resistance, by 323% to 425%.", "in_r²SCAN": {"guest's_neighbours_within_1.25_times_its_shortest_bonds_A": {"Rh": [2.68, 2.68, 2.68, 2.69, 2.69, 2.69, 2.69, 2.69, 2.69, 2.73, 2.73, 2.73]}, "widening_over_the_clean_boundary_A": 0.08, "grains'_slide_from_the_start_A": 0.0, "largest_change_in_a_distance_under_3.5_A_from_the_start_A": 0.04, "guest's_Bader_charge_e": 1.6}, "notes_on_the_results": {"doubts": ["In r²SCAN and PBEsol and LAK this cell or the clean one lacks the second, refined self-consistent run, so their difference is less sure."]}}], "the_boundary": {"about": "In r²SCAN, for the clean boundary in the periodic bicrystal. A bond joins atoms within 3.24 Å. An atom is disturbed if its neighbours lie, as a root mean square, over a tenth of the shortest bond from their places in either grain. So small an energy is sensitive to the k-points. ", "lattice_constants_A": [3.801, 3.801, 3.801], "energy_J_m2": 0.133, "excess_volume_A3_per_A2": 0.0, "repeat's_area_A2": 6.3, "the_boundary's_plane_is": "a mirror", "disturbed_atoms_per_nm2": 16.0, "net_bonds_missing_per_nm2": 0.0, "shortest_distances_A": {"bicrystal": {"Rh–Rh": 2.68}, "bulk": {"Rh–Rh": 2.69}}}, "structure_at_5.33_guests_per_nm2": {"guest's_place_among_the_atoms_between_counted_from_0": 11, "repeat_in_the_plane_A": [[4.0312, 2.3274, 0.0], [-4.0312, 2.3274, 0.0]], "lower_crystal": {"fills_the_heights_below_A": 3.278, "vectors_A": [[1.3437, -2.3274, 0.0], [2.6874, 0.0, 0.0], [1.3437, -0.7758, 2.1943]], "atoms_A": [["Rh", 0.671, 3.494, 6.57]]}, "atoms_between_A": [["Rh", 3.358, 1.942, 4.373], ["Rh", -2.017, 1.942, 4.394], ["Rh", 0.671, 1.942, 4.373], ["Rh", 0.677, 3.497, 6.57], ["Rh", 2.014, 1.159, 6.57], ["Rh", -0.679, 1.17, 6.57], ["Rh", -0.675, 2.717, 8.797], ["Rh", 2.014, 2.72, 8.797], ["Rh", 0.672, 0.389, 8.797], ["Rh", 3.357, 1.942, 10.99], ["Rh", 0.67, 1.942, 10.99], ["Ta", -2.017, 1.942, 11.04], ["Rh", 0.648, 3.481, 13.213], ["Rh", 2.013, 1.19, 13.213], ["Rh", -0.653, 1.153, 13.213], ["Rh", -2.018, 1.941, 15.418], ["Rh", 3.357, 1.941, 15.438], ["Rh", 0.67, 1.941, 15.438], ["Rh", -0.676, 2.716, 17.618], ["Rh", 0.672, 0.388, 17.618], ["Rh", 2.014, 2.72, 17.618], ["Rh", 0.67, 3.493, 19.811], ["Rh", 2.014, 1.166, 19.811], ["Rh", -0.674, 1.166, 19.811], ["Rh", 3.358, 1.942, 22.006], ["Rh", 0.67, 1.942, 22.006], ["Rh", -2.017, 1.942, 22.006]], "upper_crystal": {"fills_the_heights_above_A": 23.108, "vectors_A": [[-1.3437, 2.3274, 0.0], [-2.6874, 0.0, 0.0], [-1.3437, 0.7758, 2.1943]], "atoms_A": [["Rh", 0.671, 3.493, 19.817]]}}, "run_times": ["r²SCAN relaxation between two leads, in our DFT code, 2 runs (15 to 45 atoms): 10 to 112 s each on 16 vCPUs (AMD EPYC, AMD EPYC 9755).", "r²SCAN relaxation of a bicrystal and its third vector, in our DFT code, 2 runs (144 atoms): 47 to 271 s each on 32 vCPUs (AMD EPYC, AMD EPYC 9755).", "r²SCAN relaxation between two leads, in our DFT code, 2 runs (75 to 180 atoms): 141 to 219 s each on 32 vCPUs (AMD EPYC, AMD EPYC 9755).", "r²SCAN transmission in our DFT code, 2 runs (115 to 276 atoms): 117 to 142 s each on one H100.", "PBEsol transmission in our DFT code (276 atoms): 151 s on one H100.", "LAK transmission in our DFT code (276 atoms): 3,785 s on 32 vCPUs (AMD EPYC).", "r²SCAN transmission in our DFT code, 2 runs (23 to 69 atoms): 173 to 1,577 s each on 16 vCPUs (AMD EPYC, AMD EPYC 9755).", "PBEsol transmission in our DFT code, 2 runs (23 to 69 atoms): 87 to 1,136 s each on 16 vCPUs (AMD EPYC, AMD EPYC 9755).", "LAK transmission in our DFT code, 2 runs (23 to 69 atoms): 253 to 756 s each on 16 vCPUs (AMD EPYC, Intel Xeon 6975P-C).", "r²SCAN relaxation of a bicrystal and its third vector, in our DFT code, 4 runs (36 to 60 atoms): 12 to 124 s each on 16 vCPUs (AMD EPYC, Intel Xeon 6975P-C).", "PBEsol transmission in our DFT code (115 atoms): 1,501 s on 32 vCPUs (AMD EPYC).", "LAK transmission in our DFT code (115 atoms): 119 s on one H100."]}